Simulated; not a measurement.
{"formula": "Zr5SiSb2", "space_group": "I4/mcm", "property": "relaxed structure and formation energy", "method": {"name": "r²SCAN", "program": "dft", "known_error": "On compounds other than oxides and halides in our tests, it missed measured formation enthalpies by 0.06 eV per atom and volumes by 1.6% on average. Its competing phases and elements may have used any of our builds. Put on one zero, their energies agreed within 0.13 meV per atom in nine of ten, but about one magnetic run in fifty ended in another state."}, "notes": ["A learned potential took the relaxation's first steps, and DFT finished it. No distortion of lower symmetry was looked for, except any that an order of spins or orbitals brings, so the crystal may be unstable against one.", "The values with spin–orbit coupling rest on a further run, with no atom moved. All the others leave it out.", "The hull is built from a list of measured and predicted phases of these elements, in the same method. Most of those were relaxed by a learned potential and then loosely by DFT, which in a few left the potential's cell as it was.", "In our tests the cohesive energies of 22 transition metals missed by 0.4 eV per atom on average, and a compound carries its elements' errors in proportion.", "The states at the Fermi level are averaged over about 0.1 eV.", "A label such as Zr1 counts that element's sites, in the structure's order.", "The formation energy is relative to ω-Zr (lower in r²SCAN than its usual form), diamond Si and rhombohedral Sb.", "Our list of phases has no other structure of this formula, so none was compared."], "structure": {"cell": {"a": 11.082, "c": 5.47}, "sites": [["Zr", "4b", 0, 0.5, 0.25], ["Zr", "16k", 0.0745, 0.2078, 0], ["Si", "4a", 0, 0, 0.25], ["Sb", "8h", 0.1639, 0.6639, 0]], "relaxed_in": "r²SCAN", "before_relaxation": {"source": "a guess, made by putting other elements into another crystal's structure, and relaxing or resizing it with learned potentials", "space_group": "I4/mcm", "cell": {"a": 11.123, "c": 5.461}, "sites": [["Zr", "4b", 0, 0.5, 0.25], ["Zr", "16k", 0.0749, 0.2072, 0], ["Si", "4a", 0, 0, 0.25], ["Sb", "8h", 0.1634, 0.6634, 0]]}}, "values": {"formation_energy_eV_per_atom": -0.864, "energy_above_hull_meV_per_atom": 0, "cohesive_energy_eV_per_atom": 5.64, "band_gap_eV": 0.0, "states_at_fermi_level_per_eV_per_atom": 0.58, "unenhanced_sommerfeld_coefficient_mJ_per_K2_per_mol_of_atoms": 1.37, "density_g_per_cm3": 7.2, "volume_Å3_per_atom": 20.99, "magnetic_order": "none", "formation_energy_with_spin_orbit_eV_per_atom": -0.864, "band_gap_with_spin_orbit_eV": 0.0, "states_at_fermi_level_with_spin_orbit_per_eV_per_atom": 0.59, "dimensions_of_bonding": 3, "is_polar": false, "nearest_neighbours_Å": {"Si–Si": 2.74, "Zr–Zr": 2.74, "Zr–Si": 2.8, "Zr–Sb": 2.91}, "neighbours": {"Zr1": "10 Zr (2 at 2.74 and 8 at 3.61 Å) and 4 Sb at 2.91 Å", "Zr2": "2 Si at 2.80 Å, 4 Sb (1 at 2.94, 1 at 3.00 and 2 at 3.24 Å) and 9 Zr at 3.20 to 3.61 Å", "Si": "2 Si at 2.74 Å and 8 Zr at 2.80 Å", "Sb": "10 Zr at 2.91 to 3.24 Å"}, "shortest_distances_of_other_pairs_Å": {"Sb–Sb": 3.84}, "lowest_mixture_of_other_formulas": [{"formula": "Zr5Si2Sb", "space_group": "I4/mcm", "share_of_atoms": 0.368, "formation_energy_eV_per_atom": -0.895, "structure_is_from": "Alexandria"}, {"formula": "Zr10Sb7", "space_group": "P-31m", "share_of_atoms": 0.336, "formation_energy_eV_per_atom": -0.831, "structure_is_from": "our own calculations"}, {"formula": "Zr6SiSb2", "space_group": "P-62m", "share_of_atoms": 0.296, "formation_energy_eV_per_atom": -0.815, "structure_is_from": "OQMD"}], "energy_above_that_mixture_meV_per_atom": -14}, "notes_on_the_results": {"notes": ["The relaxed crystal is itself among the listed phases, one built by analogy with a form of Ti₅SiSb₂.", "No lower state came from starting with parallel spins."]}, "run_times": {"relaxation_and_ground_state": ["The learned potential PET-MAD, first guess at the structure, which DFT may not use (16 atoms): 12 s on 4 vCPUs (Intel Xeon).", "r²SCAN single point, 2 runs (16 atoms): 13 s (24 k-points, spin-polarised) and 18 s (160 k-points, light settings) on 4 vCPUs (AMD EPYC).", "r²SCAN single point, 3 runs (16 atoms): from 9 s (320 k-points) to 10 s (160 k-points, spin-polarised, light settings) on 16 vCPUs (AMD EPYC), summing to 28 s.", "r²SCAN relaxation (16 atoms, 160 k-points, 5 steps): 14 s on 16 vCPUs (AMD EPYC).", "r²SCAN single point with band energies (16 atoms, 160 k-points, bands at 82 k-points): 18 s on 16 vCPUs (AMD EPYC).", "r²SCAN single point with density of states (16 atoms, 81 k-points, 648-point k-mesh for the density of states): 14 s on 16 vCPUs (AMD EPYC).", "r²SCAN+SOC single point with density of states (16 atoms, 81 k-points, 648-point k-mesh for the density of states): 44 s on 16 vCPUs (AMD EPYC).", "Together these used 34 vCPU-minutes."]}}